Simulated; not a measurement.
{"formula": "TlAlF4", "space_group": "C2/c", "property": "quasiparticle band gap", "method": {"name": "G₀W₀ from r²SCAN, without phonons or spin–orbit coupling, but for the values that name the coupling", "program": "dft", "known_error": "In our tests on nine simple compounds of Tl, Pb or Bi, G₀W₀ from r²SCAN was 0.3 eV too wide on average with spin–orbit coupling."}, "notes": ["For the gap with spin–orbit coupling, each band edge is moved as the coupling moves it in r²SCAN.", "Excitons absorb light below this gap: in our calculations on halides by 0.1 eV in a network with a narrow gap, as in PbI₂, and by 0.5 to 2.3 eV where the gap is wide or the complexes are separate, as in NaCl, LiF and Cs₂TiBr₆.", "The DFT code gives the quasiparticle levels, and our own scripts extrapolate them in plane waves and k-points and interpolate them onto a denser mesh of k-points.", "Coordinates of k are in the reciprocal axes of the conventional cell."], "caution": "Some of these results are doubtful; see the notes after them.", "structure": {"cell": {"a": 13.588, "b": 5.071, "c": 5.097, "beta": 111.46}, "sites": [["Tl", "4e", 0, 0.2383, 0.25], ["Al", "4c", 0.25, 0.25, 0], ["F", "8f", 0.1126, 0.3133, 0.8568], ["F", "8f", 0.2291, 0.0375, 0.2662]], "relaxed_in": "r²SCAN", "starting_structure": "a calculated one from the Materials Project"}, "values": {"band_gap_eV": 7.58, "gap_type": "indirect, but nearly direct", "valence_top_at": "near k = (0.26, 0.44, −0.37)", "conduction_bottom_at": "zone-boundary point k = (0.5, 0.5, −0.5)", "least_direct_gap_eV": 7.6, "least_direct_gap_at": "near k = (0.43, 0.51, −0.43)", "numerical_error_eV": 0.09, "quasiparticle_weight_at_valence_top": 0.82, "quasiparticle_weight_at_conduction_bottom": 0.86, "gap_between_the_same_states_in_r²SCAN_eV": 4.94, "gap_between_the_same_states_with_bare_exchange_eV": 12.3, "band_gap_with_spin_orbit_eV": 7.33, "least_direct_gap_with_spin_orbit_eV": 7.34}, "ground_state": {"method": "r²SCAN", "program": "dft", "energy_above_hull_meV_per_atom": 0, "band_gap_eV": 4.93, "band_gap_with_spin_orbit_eV": 4.67, "magnetic_order": "none"}, "notes_on_the_results": {"notes": ["At their nearest, the two edges' k-points lie 0.19 Å⁻¹ apart.", "Other k-points, in another valley or along a flat band, lie so near an edge in energy that whether the gap is direct is too close to tell. Taken at face value, the valence band is 0.01 eV lower at a point near k = (0.79, 0.47, −0.37) than at a point near k = (0.26, 0.44, −0.37).", "On 48 k-points, with the screening and the empty bands cut off at 100 eV, G₀W₀'s gap is an unconverged 7.21 eV. Extrapolating the mesh, from 16 and 48 points, changes that by −0.02 eV. Extrapolating the basis, by runs with harder PAW files and cutoffs of up to 260 eV on a coarser mesh, and by a remainder that is fitted to higher cutoffs in small cells, changes it by +0.39 eV. An edge lies between the mesh's points, where the correction is interpolated. The numerical error is about ±0.09 eV, mostly from the basis.", "Leaving out phonons usually makes so wide a gap wider than the real one, but G₀W₀ itself can fall short here, and the two errors then partly cancel: against measured gaps with the phonons' narrowing removed, G₀W₀ from r²SCAN was 0.3 eV too narrow in MgO and 0.9 in LiF."]}, "run_times": {"this_property": ["G₀W₀@r²SCAN quasiparticle energies with their ground state, 4 runs (12 atoms): from 11 s (2×2×2 k-mesh, 415 bands, 100 eV screening cutoff) to 77 s (2×2×2 k-mesh, 846 bands, 165 eV screening cutoff) on 4 vCPUs (Intel Xeon), summing to 2.6 min.", "G₀W₀@r²SCAN quasiparticle energies with their ground state, 2 runs (12 atoms): 17 s (48 k-points, 415 bands, 100 eV screening cutoff) and 78 s (2×2×2 k-mesh, 1,616 bands, 260 eV screening cutoff) on 16 vCPUs (Intel Xeon).", "r²SCAN single point with band energies, 2 runs (12 atoms, 60 k-points): 6 s (bands at 15 k-points) and 7 s (bands at 2 k-points) on 4 vCPUs (Intel Xeon).", "r²SCAN+SOC single point with band energies (12 atoms, 60 k-points, with a search for the band edges over many further k-points): 7 s on 16 vCPUs (AMD EPYC).", "Together these used 38 vCPU-minutes."]}}